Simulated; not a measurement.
{"formula": "Pd3Cu2Ga", "space_group": "Cmmm", "property": "plasma frequency and Fermi velocity", "method": {"name": "r²SCAN", "program": "The DFT code and BoltzTraP2 26.3.1", "known_error": "In our tests on 28 metals, its plasma frequencies missed the measured ones by 13% in the median and were mostly too high, most of all in the magnets Fe and FeSn, at 1.7 and 2.6 times the measured."}, "notes": ["BoltzTraP2 interpolated the bands from 3864 irreducible k-points. The sums over the Fermi surface are at 300 K, without spin–orbit coupling. The plasma frequency is Drude's, unscreened. All electrons are taken to have one mean free path λ, which isn't calculated. Correlations that make electrons heavier are left out."], "structure": {"cell": {"a": 4.103, "b": 12.336, "c": 6.418}, "sites": [["Pd", "4k", 0, 0, 0.2458], ["Pd", "8n", 0, 0.3314, 0.2567], ["Cu", "2b", 0.5, 0, 0], ["Cu", "2c", 0.5, 0, 0.5], ["Cu", "4i", 0, 0.1676, 0], ["Ga", "4j", 0, 0.1585, 0.5]], "relaxed_in": "r²SCAN", "starting_structure": "a calculated one from the Alexandria database"}, "values": {"plasma_frequency_eV": 5.68, "rms_fermi_velocity_1e5_m_per_s": 8.05, "resistivity_times_mean_free_path_1e-16_ohm_m2": 12.8, "lowest_plasma_frequency_eV": 4.8, "highest_plasma_frequency_eV": 6.74, "resistivity_times_mean_free_path_along_best_axis_1e-16_ohm_m2": 9.49, "resistivity_times_mean_free_path_along_worst_axis_1e-16_ohm_m2": 16.7}, "ground_state": {"method": "r²SCAN", "program": "dft", "energy_above_hull_meV_per_atom": 14, "magnetic_order": "none"}, "notes_on_the_results": {"notes": ["The plasma frequency is 6.74 eV along c, 5.32 along a and 4.80 along b, with a root mean square of 5.68. On their own k-mesh, these sums have 0.26 states per eV and atom at the Fermi level.", "The resistivity times λ is 9.49 × 10⁻¹⁶ Ω m² along c, 14.5 along a and 16.7 along b, with a harmonic mean of 12.8."]}, "run_times": {"this_property": ["r²SCAN single point with band energies, 14 runs (12 atoms, 300 k-points): from 13 s (bands at 99 k-points) to 35 s (bands at 320 k-points) on 16 vCPUs (AMD EPYC), summing to 5.9 min.", "BoltzTraP2, band interpolation and Boltzmann transport, 4 runs (12 atoms, 6 bands): from 10 s (565 irreducible k-points) to 18 s (1,463 irreducible k-points) on 4 vCPUs (AMD EPYC), summing to 51 s.", "BoltzTraP2, band interpolation and Boltzmann transport (12 atoms, 6 bands, 3,864 irreducible k-points): 1.8 min on 32 vCPUs (AMD EPYC).", "Together these used 2.6 vCPU-hours."]}}